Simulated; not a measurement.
{"film": "amorphous La₂Si₂O₇", "guest": "Sc", "charge": "+3", "method": "Plane-wave PAW DFT in our DFT code, at Γ, in fixed periodic cells with one added atom of the guest. Many starts were proposed by a learned potential, and r²SCAN found every structure here, with a cutoff of 330 eV, coarse grids and a held total spin. Energies are single points at those structures, with a free spin and the program's search for lower electronic states, in r²SCAN, r²SCAN+rVV10 and PBEsol at 570 eV, and in HSE06 and DD-PBE0 at 510 eV. (The cutoffs are smooth, and the program's warnings quote their upper ends, 10% higher.) Another method may prefer another site, spin or path than r²SCAN's. DD-PBE0 is PBE0 with 1/ε∞ of exact exchange, here 0.31. A full shell with a wide gap was tested for a magnetic state only in r²SCAN. There is no spin–orbit coupling, and no thermal or zero-point term. A cell's highest filled and lowest empty Kohn–Sham levels are given where they lie at the guest, shifted for its images, which can put them outside the gap.", "cells": "The film is modelled by 6 periodic cells, with no surface, which were chosen from 8 for a low energy, a wide gap and few dangling bonds. First the learned potential PET-MAD-S 1.6 quenched them from the melt at a median rate of about 70 K/ps, with springs to keep hot anions from pairing. r²SCAN, in an earlier build of our DFT code, then aged each by keeping whichever of over 100 local disturbances lowered it, and r²SCAN+rVV10 relaxed it to zero stress. This record uses 2 of them.", "check_against_measurements": "This film and charge haven't been checked. In the method's main check, which it missed, singly charged ions' barriers in SiO₂ and As₂Se₃ were about a quarter too low. Six looser comparisons were from 56% too low to 31% too high, and four disputed or doubtful measurements were missed by factors of 2 to 9.", "known_errors": "Cells' barriers scatter by a median 21% of their mean. A missed chain leaves a barrier too high, and a missed site too low. Searched twice as hard from another seed, 11 barriers under 2.8 eV moved by a mean of 7% (37% at worst). Higher ones are usually too high: 11 moved by a mean of 12% (39% at worst), mostly downwards. The RPA, at r²SCAN's structures, differed from 113 full shells' barriers by a mean of 4%, and VASP's r²SCAN from 14 barriers by 1%. In cells four times as large, 9 barriers at charge +1 moved by a mean of 1.4%, and 3 other saddles weren't found again. Real films have rarer and deeper traps, and other defects, than a few small cells do.", "film_alone": {"atoms_in_a_cell": {"La": 20, "O": 70, "Si": 20}, "density_g_per_cm3": 4.71, "r²SCAN_permittivity_at_Γ_as_a_median_of_three_cells": {"static": 13.55, "optical": 3.24}, "gap_at_Γ_eV": {"r²SCAN": 4.78, "r²SCAN+rVV10": 4.72, "PBEsol": 4.19, "HSE06": 6.01, "DD-PBE0": 7.32}}, "definitions": "A cell's barrier is the highest top on the lowest chain of hops found that takes the guest from its lowest site to a site at least 10 Å away, and counts from the lowest site. The search, in r²SCAN, pulled the guest from the low sites in many directions, ran elastic bands between some of them, converged the saddles that mattered, and relaxed to both sides of each. The other methods were run only at the first site and r²SCAN's one or two highest tops, so they can miss their own highest. It's that atom's own barrier, with no field and no other defect. The charge is the whole cell's, and the barrier has no correction for its images. The film's strain energy is that of its atoms as they stand, with the guest taken away, over the untouched film. Its lasting change compares the last site with the first, each emptied and relaxed. Two of the film's atoms count as bonded up to 0.33 Å over their covalent radii's sum, unless both are Si, Ge, B or P and they share two or more N, O or C neighbours. A bond is listed as broken or made only if their distance also changes by over 0.5 Å, and a metal's contacts with metals, Si or Ge aren't listed.", "this_charge's_mean_energy_over_the_stablest_at_mid-gap_eV": {"r²SCAN": 0.0, "HSE06": 0.0}, "methods_spread_percent_of_r²SCAN's": 10, "methods_agree_on_the_cells'_order": true, "rates": {"about": "log₁₀ of the rate a second of such a move, from each method's mean barrier, with an assumed prefactor of 10¹³ a second, no field, and the film and the charge unchanged. An error of 0.2 eV is 1.5 powers of ten at 400 °C.", "100 °C": {"r²SCAN": -33.7, "r²SCAN+rVV10": -33.9, "PBEsol": -30.5, "HSE06": -33.9, "DD-PBE0": -34.9, "r²SCAN's_slowest_and_fastest_cells": [-39.0, -28.3]}, "400 °C": {"r²SCAN": -12.9, "r²SCAN+rVV10": -13.0, "PBEsol": -11.1, "HSE06": -13.0, "DD-PBE0": -13.6, "r²SCAN's_slowest_and_fastest_cells": [-15.8, -9.9]}}, "by_cell": {"cell 1": {"search": "4 paths that a learned potential proposed, 296 pulls and 10 bands met 233 sites and 34 converged saddles, in 18,247 force calls, of which the last 1,230 gained little or nothing.", "r²SCAN": {"first_site": {"film's_bonds_changed": {"broken": {"La–O": 40}, "made": {"La–O": 47}}, "neighbours_Å": "O 1.97, O 2.00, O 2.08, O 2.15, O 2.18", "guest's_Bader_charge_e": 2.1, "cell's_moment_μB": 0, "film's_strain_energy_eV": 6.15, "atoms_within_3.6_Å_of_the_guest_xyz": "O 1.71 -0.48 -0.86; O -1.02 -1.01 1.38; O 0.53 1.65 1.16; O -1.08 -1.12 -1.48; O 0.13 1.50 -1.57; O 1.69 -1.13 2.59; La 0.44 -0.50 -3.22; La 2.53 2.01 -0.67; La -0.42 -3.28 -0.56; Si -1.02 2.33 -2.33; Si 1.45 1.91 2.49; O -2.45 1.66 -1.82; Si -2.10 -2.04 2.00"}, "highest_top": {"distance_from_the_lowest_site_Å": 4.4, "film's_bonds_changed_since_then": {"broken": {"La–O": 34}, "made": {"La–O": 31}}, "neighbours_Å": "O 1.90, O 1.97, O 2.00, O 2.04, O 2.54", "guest's_Bader_charge_e": 2.07, "cell's_moment_μB": 0, "lowest_empty_level": {"over_the_film's_valence_edge_eV": 3.62, "share_on_the_guest": 0.51}, "film's_strain_energy_eV": 6.57, "atoms_within_3.6_Å_of_the_guest_xyz": "O 0.43 1.45 -1.15; O 0.90 -0.88 1.52; O -1.98 -0.13 -0.26; O 0.69 -1.25 -1.45; O -0.68 2.26 0.92; Si -0.58 2.63 -0.69; Si -2.76 -0.47 1.18; Si 2.31 -1.54 -1.54; O -2.14 0.61 2.29; Si 2.38 -1.68 1.36; O 3.00 -1.31 -0.09; La -1.27 -0.53 -2.99; O -2.12 -1.80 1.80; O 2.80 1.70 0.54; La 1.78 1.22 2.71; O -1.91 2.53 -1.54; Si -2.00 2.22 1.97"}, "hops": [{"top_eV": 1.72, "top_is": "the highest point of a pull or a band, as no saddle converged", "neighbours_at_the_top_Å": "O 1.90, O 1.97, O 2.14, O 2.28", "next_site_eV": 0.08, "neighbours_there_Å": "O 1.97, O 2.02, O 2.09, O 2.13, O 2.17", "guest_moves_Å": 0.1, "film's_largest_move_Å": 1.0, "lesser_sites_passed": 1}, {"top_eV": 2.56, "top_is": "the highest point of a pull or a band, as no saddle converged", "neighbours_at_the_top_Å": "O 1.96, O 2.01, O 2.09, O 2.11, O 2.53", "next_site_eV": 0.42, "neighbours_there_Å": "O 1.96, O 2.03, O 2.09, O 2.12, O 2.14", "guest_moves_Å": 0.1, "film's_largest_move_Å": 1.0}, {"top_eV": 2.04, "top_is": "the highest point of a pull or a band, as no saddle converged", "neighbours_at_the_top_Å": "O 1.97, O 2.07, O 2.08, O 2.12, O 2.38", "next_site_eV": 0.23, "neighbours_there_Å": "O 1.96, O 2.01, O 2.02, O 2.13, O 2.17", "guest_moves_Å": 1.9, "film's_largest_move_Å": 3.1, "lesser_sites_passed": 6}, {"top_eV": 2.41, "top_is": "the highest point of a pull or a band, as no saddle converged", "neighbours_at_the_top_Å": "O 1.96, O 2.06, O 2.09, O 2.30, O 2.34, O 2.79, O 2.79", "next_site_eV": 1.32, "neighbours_there_Å": "O 2.04, O 2.08, O 2.15, O 2.15, O 2.20, O 2.33", "guest_moves_Å": 1.3, "film's_largest_move_Å": 1.7, "lesser_sites_passed": 2}, {"top_eV": 3.85, "top_is": "the highest point of a pull or a band, as no saddle converged", "neighbours_at_the_top_Å": "O 1.90, O 1.97, O 2.00, O 2.04, O 2.54", "next_site_eV": 1.53, "neighbours_there_Å": "O 1.94, O 2.07, O 2.12, O 2.12, O 2.12, O 2.44", "guest_moves_Å": 3.8, "film's_largest_move_Å": 2.3, "lesser_sites_passed": 2}, {"top_eV": 3.83, "neighbours_at_the_top_Å": "O 2.04, O 2.06, O 2.08, O 2.11, O 2.19", "next_site_eV": 2.7, "neighbours_there_Å": "O 1.96, O 1.99, O 2.00, O 2.14, O 2.17", "guest_moves_Å": 5.6, "film's_largest_move_Å": 2.2, "lesser_sites_passed": 4}], "film's_bonds_changed_at_the_end": {"broken": {"La–O": 37}, "made": {"La–O": 34}}, "lasting_change_in_the_film_eV": 0.45}}, "cell 2": {"search": "6 paths that a learned potential proposed, 355 pulls (14 of them drawing together atoms of the film that had lost a bond) and 8 bands met 216 sites and 41 converged saddles, in 18,094 force calls, of which the last 7,772 gained little or nothing.", "r²SCAN": {"lowest_site": {"film's_bonds_changed": {"broken": {"La–O": 24, "Si–O": 1}, "made": {"La–O": 21, "Si–O": 1}}, "neighbours_Å": "O 1.95, O 2.05, O 2.11, O 2.12, O 2.21, O 2.42", "guest's_Bader_charge_e": 2.07, "cell's_moment_μB": 0, "film's_strain_energy_eV": 4.23, "atoms_within_3.6_Å_of_the_guest_xyz": "O 0.69 -0.90 1.59; O -1.98 0.26 0.45; O 1.99 0.59 -0.40; O -0.04 1.25 -1.72; O -0.44 -1.50 -1.56; O -0.31 1.67 1.72; Si 1.59 1.02 -1.95; Si -1.82 0.94 1.92; Si 0.04 -2.82 -0.72; O -1.12 -2.80 0.44; O 1.63 -2.67 -0.39; La 2.91 -1.10 1.16; La -3.03 -1.60 -0.92; O 1.81 -0.09 -3.10"}, "highest_top": {"distance_from_the_lowest_site_Å": 2.2, "film's_bonds_changed_since_then": {"broken": {"La–O": 7}, "made": {"La–O": 10, "Si–O": 1}}, "neighbours_Å": "O 2.00, O 2.02, O 2.06, O 2.09, O 2.21, O 2.73", "guest's_Bader_charge_e": 2.06, "cell's_moment_μB": 0, "lowest_empty_level": {"over_the_film's_valence_edge_eV": 3.87, "share_on_the_guest": 0.36}, "film's_strain_energy_eV": 7.9, "atoms_within_3.6_Å_of_the_guest_xyz": "O -1.58 1.01 -0.71; O 0.99 1.71 -0.45; O 1.56 -1.27 -0.46; O -0.30 -1.76 1.10; O -0.63 0.96 1.89; O -0.46 -0.81 -2.57; Si 1.56 -2.00 1.06; La -2.44 -0.94 1.49; La -0.21 1.47 -2.72; Si 2.61 1.86 -0.33; O 1.62 -1.21 2.56; La -0.98 3.33 0.19"}, "hops": [{"top_eV": 3.06, "neighbours_at_the_top_Å": "O 2.00, O 2.02, O 2.06, O 2.09, O 2.21, O 2.73", "next_site_eV": 0.87, "neighbours_there_Å": "O 1.98, O 2.06, O 2.07, O 2.14, O 2.20, O 2.35", "guest_moves_Å": 4.4, "film's_largest_move_Å": 1.5, "lesser_sites_passed": 2}, {"top_eV": 1.83, "top_is": "the highest point of a pull or a band, as no saddle converged", "neighbours_at_the_top_Å": "O 1.94, O 2.03, O 2.08, O 2.13, O 2.24, O 2.78", "next_site_eV": 0.63, "neighbours_there_Å": "O 1.96, O 1.98, O 2.13, O 2.20, O 2.26, O 2.79, O 2.86", "guest_moves_Å": 2.0, "film's_largest_move_Å": 1.7, "lesser_sites_passed": 1}, {"top_eV": 1.91, "neighbours_at_the_top_Å": "O 1.97, O 2.02, O 2.14, O 2.22, O 2.25, O 2.85", "next_site_eV": 1.17, "neighbours_there_Å": "O 1.97, O 2.04, O 2.08, O 2.18, O 2.32, O 2.33", "guest_moves_Å": 0.9, "film's_largest_move_Å": 2.0, "lesser_sites_passed": 4}, {"top_eV": 2.48, "top_is": "the highest point of a pull or a band, as no saddle converged", "neighbours_at_the_top_Å": "O 2.05, O 2.09, O 2.10, O 2.20, O 2.20, O 2.46, O 2.76", "next_site_eV": 1.11, "neighbours_there_Å": "O 1.97, O 2.06, O 2.13, O 2.16, O 2.18, O 2.27", "guest_moves_Å": 2.1, "film's_largest_move_Å": 1.7}, {"top_eV": 1.45, "neighbours_at_the_top_Å": "O 1.95, O 1.97, O 2.11, O 2.15, O 2.23", "next_site_eV": 1.08, "neighbours_there_Å": "O 2.03, O 2.04, O 2.06, O 2.16, O 2.16, O 2.25", "guest_moves_Å": 1.7, "film's_largest_move_Å": 0.9, "lesser_sites_passed": 1}, {"top_eV": 2.14, "neighbours_at_the_top_Å": "O 2.02, O 2.10, O 2.13, O 2.22, O 2.30, O 2.31, O 2.56", "next_site_eV": 1.85, "neighbours_there_Å": "O 1.97, O 2.01, O 2.15, O 2.20, O 2.45, O 2.48, O 2.66", "guest_moves_Å": 0.8, "film's_largest_move_Å": 1.5}], "film's_bonds_changed_at_the_end": {"broken": {"La–O": 19, "Si–O": 1}, "made": {"La–O": 24, "Si–O": 1}}, "lasting_change_in_the_film_eV": 0.59}}}, "doubts": ["Some of these results are doubtful; see the notes after them."], "notes_on_the_results": {"doubts": ["The highest top in cell 1 is the highest point of a pull or a band, as no saddle converged, so it's rough, and more often too high than too low.", "The search in cell 1 was still finding lower chains or sites near its end."]}, "run_times": ["further relaxations at one charge, in r²SCAN at the searches' cutoff, in our DFT code, 2 runs (111 atoms): 98 to 133 s each on one H100.", "a stretch of the search for hops, in r²SCAN at the searches' cutoff, in our DFT code, 7 runs (111 atoms): 394 to 2,502 s each on one H100.", "searches for saddles and their ends with a learned potential, and not DFT, 6 runs (111 atoms): 344 to 838 s each on one shared H100.", "saddles from proposed paths, in r²SCAN at the searches' cutoff, in our DFT code, 3 runs (111 atoms): 62 to 142 s each on one H100.", "relaxations of the film with the guest taken out, in r²SCAN at the searches' cutoff, in our DFT code, 3 runs (110 atoms): 385 to 606 s each on 4 vCPUs (AMD EPYC 9755).", "single points in r²SCAN, with the search for lower states, in our DFT code, 9 runs (110 to 111 atoms): 132 to 746 s each on 8 vCPUs (AMD EPYC 9755).", "single points in r²SCAN, then r²SCAN+rVV10, then PBEsol, with the search for lower states, in our DFT code, 5 runs (111 atoms): 174 to 214 s each on 8 vCPUs (AMD EPYC 9755).", "single points in HSE06, then DD-PBE0, with the search for lower states, in our DFT code, 5 runs (111 atoms): 16 to 30 s each on one H100."]}